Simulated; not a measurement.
{"formula": "CrFe2Ni9", "space_group": "P4/mmm", "property": "relaxed structure and formation energy", "method": {"name": "r²SCAN", "program": "dft", "known_error": "On magnetic metals in our tests, it missed measured formation enthalpies by 0.08 eV per atom and volumes by 2% on average. Its competing phases and elements may have used any of our builds. Put on one zero, their energies agreed within 0.13 meV per atom in nine of ten, but about one magnetic run in fifty ended in another state."}, "notes": ["A learned potential took the relaxation's first steps, and DFT finished it. No distortion of lower symmetry was looked for, except any that an order of spins or orbitals brings, so the crystal may be unstable against one.", "The hull is built from a list of measured and predicted phases of these elements, in the same method. Most of those were relaxed by a learned potential and then loosely by DFT, which in a few left the potential's cell as it was.", "In our tests the cohesive energies of 22 transition metals missed by 0.4 eV per atom on average, and a compound carries its elements' errors in proportion.", "The states at the Fermi level are averaged over about 0.1 eV.", "A label such as Ni1 counts that element's sites, in the structure's order.", "The formation energy is relative to antiferromagnetic bcc Cr, ferromagnetic bcc Fe and ferromagnetic fcc Ni.", "Our list of phases has no other structure of this formula, so none was compared.", "r²SCAN puts the magnetic metals Cr, Fe and Co too low in energy beside many of their compounds, so one that has been made can seem unstable, most of all where that element is among its competing phases. In our tests, the formation energies of CoSb, Co₂P, Zr₂Co, HfCo₂, FeGe, FeSi and Cr₃Si lay about 0.1 to 0.2 eV per atom above measured ones, but those of Pt's alloys with Cr or Fe (CrPt₃, FePt, FePt₃ and Fe₃Pt) lay about as far below.", "r²SCAN can give a metal moments that are too large, or that the real one lacks, and can choose the wrong order."], "structure": {"cell": {"a": 3.527, "c": 10.562}, "sites": [["Cr", "1a", 0, 0, 0], ["Fe", "2g", 0, 0, 0.3336], ["Ni", "1c", 0.5, 0.5, 0], ["Ni", "2e", 0, 0.5, 0.5], ["Ni", "2h", 0.5, 0.5, 0.3352], ["Ni", "4i", 0, 0.5, 0.1708]], "relaxed_in": "r²SCAN", "before_relaxation": {"source": "a calculated one from the Alexandria database", "space_group": "P4/mmm", "cell": {"a": 3.542, "c": 10.644}, "sites": [["Cr", "1a", 0, 0, 0], ["Fe", "2g", 0, 0, 0.3338], ["Ni", "1c", 0.5, 0.5, 0], ["Ni", "2e", 0, 0.5, 0.5], ["Ni", "2h", 0.5, 0.5, 0.3335], ["Ni", "4i", 0, 0.5, 0.1666]]}}, "values": {"formation_energy_eV_per_atom": -0.077, "energy_above_hull_meV_per_atom": 11, "cohesive_energy_eV_per_atom": 4.64, "band_gap_eV": 0.0, "states_at_fermi_level_per_eV_per_atom": 0.79, "unenhanced_sommerfeld_coefficient_mJ_per_K2_per_mol_of_atoms": 1.86, "density_g_per_cm3": 8.75, "volume_Å3_per_atom": 10.95, "magnetic_order": "ferromagnetic", "kind_of_order_is_decided_in_this_method": true, "net_moment_μB_per_formula_unit": 15.0, "dimensions_of_bonding": 3, "is_polar": false, "nearest_neighbours_Å": {"Fe–Ni": 2.46, "Ni–Ni": 2.48, "Cr–Ni": 2.49}, "neighbours": {"Cr": "12 Ni (4 at 2.49 and 8 at 2.52 Å) [cuboctahedron]", "Fe": "12 Ni (4 at 2.46 and 8 at 2.49 Å) [cuboctahedron]", "Ni1": "4 Cr at 2.49 Å and 8 Ni at 2.52 Å [cuboctahedron]", "Ni2": "8 Ni (4 at 2.48 and 4 at 2.49 Å) and 4 Fe at 2.49 Å [cuboctahedron]", "Ni3": "8 Ni at 2.48 Å and 4 Fe at 2.49 Å [cuboctahedron]", "Ni4": "2 Fe at 2.46 Å, 8 Ni (2 at 2.48, 4 at 2.49 and 2 at 2.52 Å) and 2 Cr at 2.52 Å [cuboctahedron]"}, "shortest_distances_of_other_pairs_Å": {"Fe–Fe": 3.52, "Cr–Fe": 3.52, "Cr–Cr": 3.53}, "lowest_mixture_of_other_formulas": [{"formula": "FeNi3", "space_group": "Pm-3m", "share_of_atoms": 0.467, "formation_energy_eV_per_atom": -0.13, "structure_is_from": "the Materials Project"}, {"formula": "FeNi8", "space_group": "I4/mmm", "share_of_atoms": 0.45, "formation_energy_eV_per_atom": -0.06, "structure_is_from": "Alexandria"}, {"formula": "Cr", "share_of_atoms": 0.083}], "energy_above_that_mixture_meV_per_atom": 11}, "notes_on_the_results": {"notes": ["The relaxed crystal is itself among the listed phases, one from Alexandria."]}, "run_times": {"relaxation_and_ground_state": ["The learned potential PET-OMat, first guess at the structure, which DFT may not use (12 atoms): 8 s on 4 vCPUs (AMD EPYC).", "r²SCAN single point, 8 runs (12 atoms): from 12 s (324 k-points, light settings) to 43 s (324 k-points, spin-polarised, light settings) on 4 vCPUs (AMD EPYC), summing to 3.5 min.", "r²SCAN single point, 13 runs (spin-polarised): from 16 s (24 atoms, 162 k-points, light settings) to 74 s (48 atoms, 121 k-points, light settings) on 16 vCPUs (AMD EPYC), summing to 6.9 min.", "r²SCAN relaxation, 2 runs (12 atoms, 288 k-points, spin-polarised): 22 s (6 steps) and 28 s (5 steps) on 16 vCPUs (AMD EPYC).", "r²SCAN single point (12 atoms, 324 k-points, spin-polarised, light settings): 91 s on 4 vCPUs (AMD EPYC).", "r²SCAN single point with band energies (12 atoms, 726 k-points, bands at 164 k-points, spin-polarised): 25 s on 16 vCPUs (AMD EPYC).", "Together these used 2.5 vCPU-hours."]}}